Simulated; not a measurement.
{"formula": "ScTeSe", "space_group": "Cmcm", "property": "orbital make-up of the electronic states", "method": {"name": "r²SCAN+rVV10, with Löwdin's projections of the states", "program": "our DFT code", "known_error": "In our tests on 61 crystals, our DFT code and VASP agreed within 0.05 eV on a centre and 1 point on a share nine times in ten, but another choice of orbitals often changes a share by 10 to 60% of itself, and typically moves a centre by 0.1 eV, or by 0.3 for an early metal's d and 0.7 for a metal's p."}, "notes": ["Our DFT code projects the states on free atoms' orbitals, made orthogonal by Löwdin's method, and our own script averages over energy, so counts and shares are approximate.", "A shell's centre is the mean energy of the middle 80% of its filled states, over all its element's atoms, and its marks are the means around their 10% and 90% points. Its count includes its share of the bonds, so a formally empty shell has one too.", "Energies are from the Fermi level, and states are counted down to −17 eV. A shell may have gaps between its marks, so its centre is a mean and needn't be a level. Weight in a distant band can pull a mark far out, and the centre too.", "Densities of states are of both spins, and are converged to about 5%, except beside narrow peaks and in dips. Those at the Fermi level are averaged over about 0.1 eV, so beside a steep edge they take in its tail.", "The rest of the states lies in shells that aren't named, such as most elements' outer s, or in no orbital, as between the atoms. Most metals' empty p shells aren't projected on, so their neighbours' counts and shares take in part of that weight.", "The d shell of Sc is wide enough to take in part of the neighbours' states, so its weight in the filled states and at the Fermi level can be too high.", "These states are calculated without spin–orbit coupling, which would split Se 4p and Te 5p."], "values": {"filled_shells": {"Sc 3d": {"electrons_per_atom": 1.7, "centre_eV": null, "lower_mark_eV": null, "upper_mark_eV": -1.0}, "Te 5s": {"electrons_per_atom": 1.8, "centre_eV": -11.45, "lower_mark_eV": -12.8, "upper_mark_eV": -7.6}, "Te 5p": {"electrons_per_atom": 4.3, "centre_eV": -3.05, "lower_mark_eV": -5.7, "upper_mark_eV": -1.1}, "Se 4p": {"electrons_per_atom": 4.8, "centre_eV": -3.64, "lower_mark_eV": -5.1, "upper_mark_eV": -2.3}}, "states_at_the_fermi_level_per_eV_per_atom": 0.2, "mean_states_per_eV_per_atom_in_ranges_from_the_fermi_level": {"−1.5 to 0 eV": 0.25, "−0.3 to 0 eV": 0.2, "0 to 0.3 eV": 0.25, "0 to 1.5 eV": 0.61}, "shares_at_the_fermi_level_percent": {"Sc 3d": 53, "Te 5p": 35, "Se 4p": 5, "Te 5s": 4, "the rest": 4}, "states_at_the_fermi_level_per_eV_per_atom_of_its_element": {"Sc 3d": 0.31, "Te 5s": 0.023, "Te 5p": 0.21, "Se 4p": 0.027}}, "structure": {"cell": {"a": 4.023, "b": 14.558, "c": 5.429}, "sites": [["Sc", "4c", 0, 0.1854, 0.25], ["Te", "4c", 0, 0.5355, 0.25], ["Se", "4c", 0, 0.81, 0.25]], "relaxed_in": "r²SCAN+rVV10", "starting_structure": "a calculated one from the Alexandria database"}, "ground_state": {"method": "r²SCAN+rVV10", "program": "our DFT code", "energy_above_hull_meV_per_atom": 68, "magnetic_order": "none"}, "notes_on_the_results": {"notes": ["Part of Sc 3d lies far down, among the s bands, which pull its lower mark down to −8.5 eV, and can pull its centre too, which comes out at −3.23 eV, so neither is given as a value.", "Within 1.5 eV of the Fermi level the density of states, per eV and atom and averaged over about 0.1 eV, is highest (1.16) at the upper end of that range. Within 1.5 eV of the Fermi level it is lowest (0.18) at −0.45 eV."]}, "run_times": {"this_property": ["Our DFT code, r²SCAN+rVV10 single point with density of states (6 atoms, 567 k-points, 3,468-point k-mesh for the density of states): 22 s on 16 vCPUs (AMD EPYC)."]}}